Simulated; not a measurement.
{"formula": "La2YAg2Al7", "space_group": "R-3m", "property": "relaxed structure and formation energy", "method": {"name": "r²SCAN", "program": "dft", "known_error": "On alloys and other crystals with few anions or none in our tests, it missed measured formation enthalpies by 0.05 eV per atom and volumes by 1.5% on average. Its competing phases and elements may have used any of our builds. Put on one zero, their energies agreed within 0.13 meV per atom in nine of ten, but about one magnetic run in fifty ended in another state."}, "notes": ["A learned potential took the relaxation's first steps, and DFT finished it. No distortion of lower symmetry was looked for, except any that an order of spins or orbitals brings, so the crystal may be unstable against one.", "The hull is built from a list of measured and predicted phases of these elements, in the same method. Most of those were relaxed by a learned potential and then loosely by DFT, which in a few left the potential's cell as it was.", "In our tests the cohesive energies of 22 transition metals missed by 0.4 eV per atom on average, and a compound carries its elements' errors in proportion.", "The states at the Fermi level are averaged over about 0.1 eV.", "A label such as Al1 counts that element's sites, in the structure's order.", "The formation energy is relative to double hcp La, hcp Y (ferromagnetic in r²SCAN, unlike the real metal; the moments lower that metal by about 40 meV per Y atom), fcc Ag and fcc Al.", "Our list of phases has no other structure of this formula, so none was compared."], "values": {"formation_energy_eV_per_atom": -0.461, "energy_above_hull_meV_per_atom": 50, "cohesive_energy_eV_per_atom": 4.03, "band_gap_eV": 0.0, "states_at_fermi_level_per_eV_per_atom": 0.33, "unenhanced_sommerfeld_coefficient_mJ_per_K2_per_mol_of_atoms": 0.78, "density_g_per_cm3": 5.19, "volume_Å3_per_atom": 20.56, "magnetic_order": "none", "dimensions_of_bonding": 3, "is_polar": false, "nearest_neighbours_Å": {"Ag–Al": 2.67, "Al–Al": 2.76, "Y–Ag": 3.26, "La–Al": 3.28}, "neighbours": {"La": "12 Al (6 at 3.28, 3 at 3.32 and 3 at 3.37 Å), 3 La at 3.50 Å and 1 Y at 3.84 Å", "Y": "6 Ag at 3.26 Å, 12 Al at 3.55 Å and 2 La at 3.84 Å", "Ag": "6 Al (3 at 2.67 and 3 at 2.74 Å), 3 Y at 3.26 Å and 3 Ag at 3.26 Å", "Al1": "6 Al at 2.85 Å and 6 La at 3.32 Å [icosahedron]", "Al2": "2 Ag at 2.67 and 2.74 Å, 5 Al (2 at 2.76, 1 at 2.85 and 2 at 2.87 Å), 3 La (2 at 3.28 and 1 at 3.37 Å) and 2 Y at 3.55 Å [icosahedron]"}, "lowest_mixture_of_other_formulas": [{"formula": "LaY2Ag2Al7", "space_group": "R-3m", "share_of_atoms": 0.5, "formation_energy_eV_per_atom": -0.527, "structure_is_from": "OQMD"}, {"formula": "La3Ag2Al7", "space_group": "R-3m", "share_of_atoms": 0.5, "formation_energy_eV_per_atom": -0.496, "structure_is_by_analogy": true}], "energy_above_that_mixture_meV_per_atom": 50}, "structure": {"cell": {"a": 5.638, "c": 26.882}, "sites": [["La", "6c", 0, 0, 0.1428], ["Y", "3a", 0, 0, 0], ["Ag", "6c", 0, 0, 0.3359], ["Al", "3b", 0, 0, 0.5], ["Al", "18h", 0.1634, 0.8366, 0.253]], "relaxed_in": "r²SCAN", "before_relaxation": {"source": "a calculated one from the Open Quantum Materials Database", "space_group": "R-3m", "cell": {"a": 5.661, "c": 26.904}, "sites": [["La", "6c", 0, 0, 0.1424], ["Y", "3a", 0, 0, 0], ["Ag", "6c", 0, 0, 0.3361], ["Al", "3b", 0, 0, 0.5], ["Al", "18h", 0.163, 0.837, 0.2523]]}}, "notes_on_the_results": {"notes": ["No lower state came from starting with parallel or opposed spins."]}, "run_times": {"relaxation_and_ground_state": ["The learned potential PET-MAD, first guess at the structure, which DFT may not use (12 atoms): 13 s on 4 vCPUs (AMD EPYC).", "r²SCAN single point, 8 runs (12 atoms): from 9 s (200 k-points, light settings) to 25 s (196 k-points, spin-polarised, light settings) on 4 vCPUs (AMD EPYC), summing to 2.0 min.", "r²SCAN single point, 4 runs (24 atoms, spin-polarised, light settings): from 12 s (98 k-points) to 17 s (100 k-points) on 16 vCPUs (AMD EPYC), summing to 57 s.", "r²SCAN relaxation, 2 runs (12 atoms, 4 steps): 5 s (392 k-points) and 9 s (196 k-points) on 16 vCPUs (AMD EPYC).", "r²SCAN single point with band energies (12 atoms, 196 k-points, bands at 98 k-points): 13 s on 16 vCPUs (AMD EPYC).", "Together these used 31 vCPU-minutes."]}}